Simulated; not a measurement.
{"formula": "NaReH2Cl8", "space_group": "P-1", "property": "Bader charges", "method": {"name": "r²SCAN+rVV10, with Bader's analysis of the density", "program": "our DFT code", "known_error": "In our tests on over 100 crystals, our DFT code's and VASP's mean charges of an element differed by 0.01 e in the median, and by about 0.3 e at most, in perchlorates, where our DFT code's match a calculation with all the electrons."}, "notes": ["Sites are numbered by element in the order of the structure's list, and are given only where an element's atoms differ by 0.05 e or more.", "A Bader charge is not an oxidation state: in a salt it's usually smaller, and in an alloy it also counts how the atoms share the space.", "Our own script averages the atoms' charges, and gives any maximum of the density on a bond between two like atoms of a non-metal or metalloid to those atoms.", "The values leave out spin–orbit coupling.", "The remaining notes are on the crystal's structure and ground state.", "The crystal's structure is within 0.1 Å of space group C2/m.", "Without a U, the gap in r²SCAN+rVV10 of a compound with moments on an open d shell can be several times too narrow.", "The magnetic orders were compared without spin–orbit coupling, which is strong on Re, and can change which is lowest.", "r²SCAN+rVV10 can choose the wrong magnetic order, or give one to a crystal that really has none."], "caution": "The crystal's structure or ground state is in some doubt; see the notes after the results.", "structure": {"cell": {"a": 6.053, "b": 6.068, "c": 7.676, "alpha": 88.72, "beta": 87.92, "gamma": 73.86}, "sites": [["Na", "1a", 0, 0, 0], ["Re", "1b", 0, 0, 0.5], ["H", "2i", 0.2815, 0.2878, 0.1867], ["Cl", "2i", 0.2328, 0.7753, 0.2872], ["Cl", "2i", 0.2368, 0.2373, 0.4946], ["Cl", "2i", 0.2255, 0.769, 0.7125], ["Cl", "2i", 0.2898, 0.2903, 0.0174]], "relaxed_in": "r²SCAN+rVV10", "starting_structure": "a calculated one from the Alexandria database"}, "values": {"mean_charges_e": {"Na": 0.88, "Re": 2.0, "H": 0.36, "Cl": -0.45}, "charges_of_unlike_sites_e": {"Cl1": -0.49, "Cl2": -0.42, "Cl3": -0.52, "Cl4": -0.37}, "mean_basin_volumes_Å3": {"Na": 9.3, "Re": 12.4, "H": 3.9, "Cl": 30.1}}, "ground_state": {"method": "r²SCAN+rVV10", "program": "our DFT code", "energy_above_hull_meV_per_atom": 10, "magnetic_order": "antiferromagnetic", "kind_of_order_is_decided_in_this_method": false}, "notes_on_the_results": {"notes": ["The remaining notes are on the crystal's structure and ground state.", "The crystal's relaxation moved far from the starting structure.", "The magnetic order is undecided, since the lowest states are too close to rank with confidence."]}, "run_times": {"this_property": ["Our DFT code, r²SCAN+rVV10 single point with Bader charges (24 atoms, 72 k-points, spin-polarised): 2.0 min on 16 vCPUs (Intel Xeon)."]}}